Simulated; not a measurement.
{"formula": "Hf3CoIn", "space_group": "P2_1/m", "property": "electric field gradients and quadrupole couplings", "method": {"name": "r²SCAN", "program": "dft", "known_error": "In our tests on 74 crystals, 83 quadrupole couplings of various elements lay typically 10% from the measured ones, and within 25% four times in five, though small ones can be far off."}, "notes": ["The gradients are for atoms at rest. Vzz is the tensor's principal value of largest size. A coupling is the size of eQVzz/h, for the isotope's tabulated quadrupole moment Q (Stone, IAEA, INDC(NDS)-0833, 2021). A site's number counts its element's sites in the structure's order.", "Spin–orbit coupling is left out, which can move the gradients at and beside Hf and In. In our tests it moved some heavy elements' by next to nothing, and Bi's in Bi₂Se₃ by over half.", "The remaining notes are on the crystal's structure and ground state.", "r²SCAN puts the magnetic metals Cr, Fe and Co too low in energy beside many of their compounds, so one that has been made can seem unstable, most of all where that element is among its competing phases."], "caution": "Some of these results are doubtful; see the notes after them.", "structure": {"cell": {"a": 7.26, "b": 3.328, "c": 8.403, "beta": 102.15}, "sites": [["Hf", "2e", 0.1189, 0.25, 0.143], ["Hf", "2e", 0.6787, 0.25, 0.0874], ["Hf", "2e", 0.8156, 0.25, 0.4877], ["Co", "2e", 0.1124, 0.25, 0.7227], ["In", "2e", 0.5283, 0.25, 0.7057]], "relaxed_in": "r²SCAN", "starting_structure": "a calculated one from the Alexandria database"}, "values": {"sites": {"Hf1": {"Vzz_1e21_V_per_m2": 13.8, "asymmetry": 0.77, "isotope": "177Hf", "quadrupole_coupling_size_MHz": 1121, "highest_NQR_line_MHz": 225}, "Hf2": {"Vzz_1e21_V_per_m2": -9.54, "asymmetry": 1.0, "isotope": "177Hf", "quadrupole_coupling_size_MHz": 777, "highest_NQR_line_MHz": 149}, "Hf3": {"Vzz_1e21_V_per_m2": -13.4, "asymmetry": 0.52, "isotope": "177Hf", "quadrupole_coupling_size_MHz": 1095, "highest_NQR_line_MHz": 228}, "Co": {"Vzz_1e21_V_per_m2": -2.73, "asymmetry": 0.2, "isotope": "59Co", "quadrupole_coupling_size_MHz": 27.8, "highest_NQR_line_MHz": 5.93}, "In": {"Vzz_1e21_V_per_m2": 11.3, "asymmetry": 0.89, "Vzz_axis": "along b (towards a neighbouring In)", "isotope": "115In", "quadrupole_coupling_size_MHz": 211, "highest_NQR_line_MHz": 32.8}}}, "ground_state": {"method": "r²SCAN", "program": "dft", "energy_above_hull_meV_per_atom": 110, "magnetic_order": "none"}, "notes_on_the_results": {"notes": ["By Löwdin's projections, In's p orbital along the axis of Vzz holds 0.70 electrons, and the two across it 0.90 each on average. These counts move charge from anions to cations, so they compare only between sites with like neighbours, and to about 0.03 electron. In our tests an imbalance of under 0.2 electron followed the gradient poorly.", "At Hf1, Hf2, Hf3 and Co, a coarser mesh of k-points may change the gradient by up to a quarter, or by 0.04 × 10²¹ V/m² where it is small.", "Where the asymmetry is near 1, Vzz's sign and axis say little."]}, "run_times": {"this_property": ["r²SCAN single point with electric field gradients, 2 runs (10 atoms): 1.7 min (924 k-points) and 1.9 min (2,016 k-points) on 16 vCPUs (Intel Xeon).", "r²SCAN single point (10 atoms, 440 k-points): 26 s on 16 vCPUs (AMD EPYC).", "Together these used 65 vCPU-minutes."]}}